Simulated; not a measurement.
{"guest": "C", "face": "Co(0001)", "about": "C in place of Co, from the face inwards. That bears on whether it gathers at the face of a growing film of Co, or is buried in it.", "method": "Plane-wave PAW DFT in VASP 6.6.1, with its usual datasets at 450 eV. rev-vdW-DF2 made the structures, from the proposals of the learned potential PET-MAD. RPBE, BEEF-vdW and r²SCAN+rVV10 are single points on those, with all lengths scaled to each one's own lattice. The face is an ideal one, in a small cell with no other defect, and energies are electronic unless they say otherwise. The slab is Co54, 10.0 Å thick with its lowest 18 atoms held, in a cell of 0.48 nm² by 23.5 Å. Its k-mesh is 3×3 for structures and 5×5 for energies, which are extrapolated from a Gaussian smearing of 0.2 eV, and have a dipole correction. The slab is a ferromagnet in every run, and rev-vdW-DF2's nonlocal term has its form for spin. Against rev-vdW-DF2's, lengths are +1.7% in RPBE, +1.2% in BEEF-vdW, -0.2% in r²SCAN+rVV10. The guest is counted from CH4 less 2 H2, in the gas, and the atom that it replaces from ferromagnetic solid Co.", "search": "One Co atom was replaced in each of 3 of its planes. At each site, PET-MAD relaxed 32 starts up to 1.5 Å off the site, and DFT the lowest one or two that stayed within 2.4 Å of it and left the other atoms on theirs. Any structure in which whole planes of the film had slid was set aside, even if lower, since these values are for the unfaulted film. The guest may be lower between the atoms, on top of the face, or where a neighbour has filled the site, none of which is sought here, and nor is any barrier.", "known_errors": ["Our check against measurements, mostly quoted ones, had only lone atoms in pure metals, with no halogen and only two on a lattice site. It added the interstitials' zero-point energies. For the deepest H's energy against the enthalpy of solution in the bulk, in 14 cases (H), rev-vdW-DF2 was off by a mean 0.11 eV (24% of their mean size), and by 21% in the changes between them, which met our mark. The first figure is 42% in RPBE, 52% in BEEF-vdW and 23% in r²SCAN+rVV10. For the face's state against the deepest, beside the enthalpy of segregation, in 15 cases (C, S, Si and H), rev-vdW-DF2 was off by a mean 0.29 eV (23% of their mean size), and by 56% in the changes between them, which missed our mark. The first figure is 25% in RPBE, 25% in BEEF-vdW and 30% in r²SCAN+rVV10. Those on a lattice site were off by 0.70 eV (50%) and 0.75 eV (79%), against measurements that we had marked beforehand as weak.", "In random samples, the differences between a case's states and tops moved by a mean 0.01 eV (1% of their mean size) and at most 0.10 eV, in 174 cases, with two more k-points each way in rev-vdW-DF2. Lone atoms' formation energies then moved by a mean 0.01 eV (1% of their mean size) and at most 0.14 eV, in 171 cases. The Bader charges' grid wasn't tested.", "Our DFT code, a second code with its own datasets, differed on the energies between states and tops by a mean 0.02 eV (1% of their mean size) and at most 0.14 eV, in 122 cases, and in r²SCAN+rVV10 by a mean 0.02 eV (1% of their mean size) and at most 0.15 eV, in 122 cases. It didn't repeat the formation energies.", "On lattice sites, a larger slab moved those differences in rev-vdW-DF2 by a mean 0.11 eV (13% of their mean size) and at most 0.53 eV, in 18 cases, and the formation energies by a mean 0.09 eV (5% of their mean size) and at most 0.59 eV, in 20 cases.", "Between the atoms, a larger slab moved those differences in rev-vdW-DF2 by a mean 0.08 eV (4% of their mean size) and at most 0.37 eV, in 9 cases, and the formation energies by a mean 0.05 eV (4% of their mean size) and at most 0.20 eV, in 9 cases.", "With three times the starts, on the same potential, 1 of 119 states and 1 of 15 tops were new or over 0.05 eV lower."], "sites": [{"site_under_the_outermost_atoms_Å": 0.0, "the_guest_lies": "beside or over the vacancy, rather than in it", "formation_energy_eV": {"rev-vdW-DF2": 2.76, "RPBE": 3.18, "BEEF-vdW": 3.01, "r²SCAN+rVV10": 3.34, "range": "0.58 eV, 19% of their mean size", "signs": "agree"}, "energy_over_that_at_4.0_Å_eV": {"rev-vdW-DF2": -0.71, "RPBE": -0.59, "BEEF-vdW": -0.71, "r²SCAN+rVV10": -0.73, "range": "0.14 eV, 20% of their mean size", "signs": "agree"}, "in_rev-vdW-DF2": {"move_off_the_site_Å": 1.27, "height_over_the_clean_face's_outermost_atoms_Å": -0.62, "nearest_neighbours_Å": {"Co": [1.84, 1.84, 1.87, 1.87, 2.19]}, "bader_charge_e": -0.75, "largest_move_of_a_film_atom_Å": 0.12, "change_of_the_cell's_moment_μB": -3.5, "it_and_its_neighbours_Å": "C 0.00 0.00 -0.62; Co -1.31 1.11 0.05; Co 1.31 1.11 0.04; Co -1.25 -0.42 -1.95; Co 1.25 -0.42 -1.95; Co 0.00 1.75 -1.95"}}, {"site_under_the_outermost_atoms_Å": 1.9, "the_guest_lies": "beside or over the vacancy, rather than in it", "formation_energy_eV": {"rev-vdW-DF2": 3.5, "RPBE": 3.84, "BEEF-vdW": 3.78, "r²SCAN+rVV10": 3.98, "range": "0.48 eV, 13% of their mean size", "signs": "agree"}, "energy_over_that_at_4.0_Å_eV": {"rev-vdW-DF2": 0.03, "RPBE": 0.06, "BEEF-vdW": 0.06, "r²SCAN+rVV10": -0.09, "range": "0.15 eV, of values near zero", "signs": "differ"}, "in_rev-vdW-DF2": {"move_off_the_site_Å": 1.53, "height_over_the_clean_face's_outermost_atoms_Å": -2.81, "nearest_neighbours_Å": {"Co": [1.82, 1.82, 1.84, 1.84, 1.98]}, "bader_charge_e": -0.71, "largest_move_of_a_film_atom_Å": 0.09, "change_of_the_cell's_moment_μB": -3.4, "it_and_its_neighbours_Å": "C 0.00 0.00 -2.81; Co -0.15 -1.39 -3.98; Co 1.13 0.82 -3.98; Co -0.17 1.58 -1.88; Co -1.45 -0.64 -1.88; Co -1.40 0.81 -3.95"}}, {"site_under_the_outermost_atoms_Å": 4.0, "the_guest_lies": "beside or over the vacancy, rather than in it", "formation_energy_eV": {"rev-vdW-DF2": 3.47, "RPBE": 3.77, "BEEF-vdW": 3.72, "r²SCAN+rVV10": 4.07, "range": "0.60 eV, 16% of their mean size", "signs": "agree"}, "in_rev-vdW-DF2": {"move_off_the_site_Å": 1.48, "height_over_the_clean_face's_outermost_atoms_Å": -4.79, "nearest_neighbours_Å": {"Co": [1.82, 1.82, 1.83, 1.83, 2.0]}, "bader_charge_e": -0.7, "largest_move_of_a_film_atom_Å": 0.1, "change_of_the_cell's_moment_μB": -3.6, "it_and_its_neighbours_Å": "C 0.00 0.00 -4.79; Co 1.11 -0.84 -5.97; Co -0.17 1.37 -5.97; Co -1.47 0.63 -3.89; Co -0.19 -1.58 -3.89; Co -1.42 -0.82 -5.94"}}], "run_times": ["rev-vdW-DF2 single points on a crystal at several volumes in VASP (2 atoms): 432 s on 16 vCPUs (AMD EPYC).", "RPBE single points on a crystal at several volumes in VASP (2 atoms): 76 s on 16 vCPUs (AMD EPYC).", "BEEF-vdW single points on a crystal at several volumes in VASP (2 atoms): 399 s on 16 vCPUs (AMD EPYC).", "r²SCAN+rVV10 single points on a crystal at several volumes in VASP (2 atoms): 214 s on 16 vCPUs (AMD EPYC).", "a search with the learned potential PET-MAD, 4 runs (54 atoms): 45 to 94 s each on 16 vCPUs (AMD EPYC, Intel Xeon).", "rev-vdW-DF2 relaxation of a slab in VASP, with the learned potential PET-MAD choosing the steps, 8 runs (54 atoms): 1,510 to 4,204 s each on 16 vCPUs (AMD EPYC, Intel Xeon).", "rev-vdW-DF2 single point on a slab in VASP, with Bader's charges by critic2, 6 runs (54 atoms): 1,948 to 3,869 s each on 16 vCPUs (AMD EPYC).", "RPBE, BEEF-vdW and r²SCAN+rVV10 single points on a slab in VASP, 4 runs (54 atoms): 6,370 to 9,508 s each on 16 vCPUs (AMD EPYC, Intel Xeon).", "rev-vdW-DF2 relaxation of a molecule, and its single points in four functionals, in VASP, 2 runs (2 to 5 atoms): 132 to 153 s each on 16 vCPUs (AMD EPYC)."]}